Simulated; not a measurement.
{"material": "amorphous Ti₀.₇Nb₀.₃O₁.₅₆N₀.₃₉ on GaN", "family": "amorphous insulators on GaN and silicon carbide", "design": {"channel": "GaN", "host": "Ti", "guest": "Nb", "share": 0.3, "nitrogen": 0.2}, "what": "one periodic stack of amorphous Ti₀.₇Nb₀.₃O₁.₅₆N₀.₃₉ and GaN(0001), with two interfaces", "formula": "Ga120Nb11Ti26H18N135O66", "method": "Quenched from the melt with the learned potential PET-MAD, and partly relaxed in r²SCAN with the channel's inner planes held. The barriers use this stack's line-up, HSE06 edges for the channel, and dielectric-dependent PBE0 edges for the vibrating glass. The channel is two mirrored halves, whose backs are capped with hydrogen and face each other across a gap.", "check_against_measurements": {"summary": "Barriers for holes were compared with 18 photoemission values from three groups, mostly of simple oxides on GaN. A change of insulator within one group's values was 0.63 eV off, against 1.03 eV for predicting no change, but among the metal oxides alone it was hardly better than predicting no change. Barriers for electrons failed the same check (1.6 eV off, no better than no change), and oxynitrides, the interface's own dipole and the other properties are unchecked.", "properties": {"barrier for holes": {"bar": "missed, with an error in a change of 0.63 eV, where 0.5 was allowed and predicting no change gives 1.03", "least_change_taken_as_resolved": "0.65 eV"}}, "failed": {"barrier for electrons": "an error in a change of 1.63 eV, against a bar of 0.50 and 1.60 for predicting no change"}}, "known_limit": "Against 12 measured cases on GaN and SiC, ten of this method's conduction edges were within about 0.8 eV, as often high as low. MgO's was about 3 eV too low, and that of an oxide of Al and Ti 1.5 eV too high. So a change in the barrier for electrons between insulators was no better than predicting none.", "caveats": ["By our own rule, a cell is partly crystallised if its cations' strongest Bragg peak is over half a perfect crystal's. Glassy ones have 0.15 to 0.4 of it, and some lie between.", "The hybrid's gaps of these glasses can miss those of real films by about 2 eV either way. Silica's is 9.9 eV against a measured 8.9 (Afanas'ev and Stesmans, 2000), and MgO's barriers on GaN are 2.3 eV for holes and 0.1 for electrons, against a measured 1.2 and 2.8 (Supardan and colleagues, 2019)."], "against_photoemission": "This very pair wasn't compared. In the check's TiO₂ on GaN, the insulator's conduction edge over the channel's valence edge is 0.53 eV above one group's measured value, and the barrier for holes is 0.34 eV above one group's measured value. Nitrogen moves the valence edge, and this design may miss by another amount.", "quench_ps": 14.1, "partly_crystallised": false, "strongest_bragg_peak_of_the_cations": 0.334, "barriers_ev": {"electrons": 0.544, "holes": -0.095}, "r2scan_gap_at_one_k_point_ev": 1.895, "largest_force_left_ev_angstrom": 0.138, "structure_from_learned_potential": {"lattice_angstrom": [[9.567, 5.524, 0.0], [-9.567, 5.524, 0.0], [0.0, 0.0, 45.928]], "sites_fractional": [["Ga", 0.0012, 0.5046, 0.6098], ["Ga", 0.169, 0.8374, 0.6114], ["Ga", 0.9998, 0.0058, 0.6115], ["Ga", 0.1658, 0.3374, 0.6098], ["Ga", 0.3327, 0.6688, 0.6102], ["Ga", 0.3359, 0.1704, 0.6135], ["Ga", 0.4994, 0.5041, 0.6097], ["Ga", 0.6706, 0.8375, 0.6105], ["Ga", 0.5008, 0.0035, 0.6098], ["Ga", 0.6712, 0.3369, 0.6098], ["Ga", 0.8333, 0.668, 0.6108], ["Ga", 0.835, 0.1701, 0.6117], ["N", 0.1676, 0.6714, 0.5966], ["N", 0.3332, 0.0044, 0.5969], ["N", 0.1699, 0.1707, 0.5975], ["N", 0.3322, 0.5025, 0.5959], ["N", 0.5016, 0.8355, 0.5976], ["N", 0.5015, 0.3359, 0.5982], ["N", 0.668, 0.6696, 0.597], ["N", 0.8352, 0.0052, 0.5964], ["N", 0.6689, 0.1686, 0.597], ["N", 0.8356, 0.5042, 0.5958], ["N", 0.001, 0.8377, 0.5985], ["N", 0.9989, 0.3364, 0.5967], ["Ga", 0.1668, 0.6674, 0.5542], ["Ga", 0.3329, 0.0008, 0.5546], ["Ga", 0.1675, 0.167, 0.5549], ["Ga", 0.3328, 0.5001, 0.5539], ["Ga", 0.5003, 0.8335, 0.5545], ["Ga", 0.4995, 0.3329, 0.5549], ["Ga", 0.6671, 0.6671, 0.5544], ["Ga", 0.834, 0.0011, 0.5543], ["Ga", 0.6676, 0.1669, 0.5544], ["Ga", 0.8338, 0.5007, 0.5539], ["Ga", 0.0003, 0.8341, 0.555], ["Ga", 0.9996, 0.3334, 0.5543], ["N", 0.0, 0.5, 0.5404], ["N", 0.1667, 0.8333, 0.5404], ["N", 0.0, 0.0, 0.5404], ["N", 0.1667, 0.3333, 0.5404], ["N", 0.3333, 0.6667, 0.5404], ["N", 0.3333, 0.1667, 0.5404], ["N", 0.5, 0.5, 0.5404], ["N", 0.6667, 0.8333, 0.5404], ["N", 0.5, 0.0, 0.5404], ["N", 0.6667, 0.3333, 0.5404], ["N", 0.8333, 0.6667, 0.5404], ["N", 0.8333, 0.1667, 0.5404], ["Ga", 0.0, 0.5, 0.4978], ["Ga", 0.1667, 0.8333, 0.4978], ["Ga", 0.0, 0.0, 0.4978], ["Ga", 0.1667, 0.3333, 0.4978], ["Ga", 0.3333, 0.6667, 0.4978], ["Ga", 0.3333, 0.1667, 0.4978], ["Ga", 0.5, 0.5, 0.4978], ["Ga", 0.6667, 0.8333, 0.4978], ["Ga", 0.5, 0.0, 0.4978], ["Ga", 0.6667, 0.3333, 0.4978], ["Ga", 0.8333, 0.6667, 0.4978], ["Ga", 0.8333, 0.1667, 0.4978], ["N", 0.1667, 0.6667, 0.4839], ["N", 0.3333, 1.0, 0.4839], ["N", 0.1667, 0.1667, 0.4839], ["N", 0.3333, 0.5, 0.4839], ["N", 0.5, 0.8333, 0.4839], ["N", 0.5, 0.3333, 0.4839], ["N", 0.6667, 0.6667, 0.4839], ["N", 0.8333, 1.0, 0.4839], ["N", 0.6667, 0.1667, 0.4839], ["N", 0.8333, 0.5, 0.4839], ["N", 0.0, 0.8333, 0.4839], ["N", 1.0, 0.3333, 0.4839], ["Ga", 0.1667, 0.6667, 0.4413], ["Ga", 0.3333, 1.0, 0.4413], ["Ga", 0.1667, 0.1667, 0.4413], ["Ga", 0.3333, 0.5, 0.4413], ["Ga", 0.5, 0.8333, 0.4413], ["Ga", 0.5, 0.3333, 0.4413], ["Ga", 0.6667, 0.6667, 0.4413], ["Ga", 0.8333, 1.0, 0.4413], ["Ga", 0.6667, 0.1667, 0.4413], ["Ga", 0.8333, 0.5, 0.4413], ["Ga", 0.0, 0.8333, 0.4413], ["Ga", 1.0, 0.3333, 0.4413], ["N", 0.0, 0.5, 0.4273], ["N", 0.1667, 0.8333, 0.4273], ["N", 0.0, 0.0, 0.4273], ["N", 0.1667, 0.3333, 0.4273], ["N", 0.3333, 0.6667, 0.4273], ["N", 0.3333, 0.1667, 0.4273], ["N", 0.5, 0.5, 0.4273], ["N", 0.6667, 0.8333, 0.4273], ["N", 0.5, 0.0, 0.4273], ["N", 0.6667, 0.3333, 0.4273], ["N", 0.8333, 0.6667, 0.4273], ["N", 0.8333, 0.1667, 0.4273], ["Ga", 0.0, 0.5, 0.3847], ["Ga", 0.1667, 0.8333, 0.3847], ["Ga", 0.0, 0.0, 0.3847], ["Ga", 0.1667, 0.3333, 0.3847], ["Ga", 0.3333, 0.6667, 0.3847], ["Ga", 0.3333, 0.1667, 0.3847], ["Ga", 0.5, 0.5, 0.3847], ["Ga", 0.6667, 0.8333, 0.3847], ["Ga", 0.5, 0.0, 0.3847], ["Ga", 0.6667, 0.3333, 0.3847], ["Ga", 0.8333, 0.6667, 0.3847], ["Ga", 0.8333, 0.1667, 0.3847], ["N", 0.1667, 0.6667, 0.3708], ["N", 0.3333, 1.0, 0.3708], ["N", 0.1667, 0.1667, 0.3708], ["N", 0.3333, 0.5, 0.3708], ["N", 0.5, 0.8333, 0.3708], ["N", 0.5, 0.3333, 0.3708], ["N", 0.6667, 0.6667, 0.3708], ["N", 0.8333, 1.0, 0.3708], ["N", 0.6667, 0.1667, 0.3708], ["N", 0.8333, 0.5, 0.3708], ["N", 0.0, 0.8333, 0.3708], ["N", 1.0, 0.3333, 0.3708], ["H", 0.3333, 1.0, 0.3486], ["H", 0.1667, 0.1667, 0.3486], ["H", 0.3333, 0.5, 0.3486], ["H", 0.5, 0.8333, 0.3486], ["H", 0.6667, 0.6667, 0.3486], ["H", 0.6667, 0.1667, 0.3486], ["H", 0.8333, 0.5, 0.3486], ["H", 0.0, 0.8333, 0.3486], ["H", 1.0, 0.3333, 0.3486], ["Ga", 0.9977, 0.4968, 0.002], ["Ga", 0.1611, 0.827, 0.0002], ["Ga", 0.0014, 0.9998, 0.9996], ["Ga", 0.1645, 0.3313, 0.0002], ["Ga", 0.3303, 0.6632, 0.0008], ["Ga", 0.3319, 0.1715, 0.999], ["Ga", 0.5027, 0.5015, 0.9987], ["Ga", 0.6718, 0.8308, 0.9996], ["Ga", 0.4992, 0.9977, 0.0065], ["Ga", 0.6679, 0.3351, 0.0013], ["Ga", 0.8325, 0.664, 0.9979], ["Ga", 0.8344, 0.1644, 0.0003], ["N", 0.1651, 0.6647, 0.015], ["N", 0.3312, 0.9999, 0.0121], ["N", 0.1656, 0.166, 0.0145], ["N", 0.3337, 0.4981, 0.0132], ["N", 0.5021, 0.8313, 0.0132], ["N", 0.4996, 0.3335, 0.0135], ["N", 0.6681, 0.6652, 0.0143], ["N", 0.834, 0.9983, 0.0142], ["N", 0.6663, 0.165, 0.014], ["N", 0.8338, 0.501, 0.015], ["N", 0.998, 0.8315, 0.0138], ["N", 0.9981, 0.3305, 0.0148], ["Ga", 0.1661, 0.6663, 0.057], ["Ga", 0.3312, 0.0003, 0.0567], ["Ga", 0.166, 0.1664, 0.0566], ["Ga", 0.3337, 0.4991, 0.0561], ["Ga", 0.5009, 0.8315, 0.057], ["Ga", 0.4998, 0.334, 0.0562], ["Ga", 0.6674, 0.6662, 0.0563], ["Ga", 0.8339, 0.9996, 0.0565], ["Ga", 0.6686, 0.1682, 0.0573], ["Ga", 0.8339, 0.5014, 0.0569], ["Ga", 0.9986, 0.8326, 0.0562], ["Ga", 0.0002, 0.333, 0.0569], ["N", 0.0, 0.5, 0.0705], ["N", 0.1667, 0.8333, 0.0705], ["N", 0.0, 0.0, 0.0705], ["N", 0.1667, 0.3333, 0.0705], ["N", 0.3333, 0.6667, 0.0705], ["N", 0.3333, 0.1667, 0.0705], ["N", 0.5, 0.5, 0.0705], ["N", 0.6667, 0.8333, 0.0705], ["N", 0.5, 0.0, 0.0705], ["N", 0.6667, 0.3333, 0.0705], ["N", 0.8333, 0.6667, 0.0705], ["N", 0.8333, 0.1667, 0.0705], ["Ga", 0.0, 0.5, 0.1131], ["Ga", 0.1667, 0.8333, 0.1131], ["Ga", 0.0, 0.0, 0.1131], ["Ga", 0.1667, 0.3333, 0.1131], ["Ga", 0.3333, 0.6667, 0.1131], ["Ga", 0.3333, 0.1667, 0.1131], ["Ga", 0.5, 0.5, 0.1131], ["Ga", 0.6667, 0.8333, 0.1131], ["Ga", 0.5, 0.0, 0.1131], ["Ga", 0.6667, 0.3333, 0.1131], ["Ga", 0.8333, 0.6667, 0.1131], ["Ga", 0.8333, 0.1667, 0.1131], ["N", 0.1667, 0.6667, 0.127], ["N", 0.3333, 1.0, 0.127], ["N", 0.1667, 0.1667, 0.127], ["N", 0.3333, 0.5, 0.127], ["N", 0.5, 0.8333, 0.127], ["N", 0.5, 0.3333, 0.127], ["N", 0.6667, 0.6667, 0.127], ["N", 0.8333, 1.0, 0.127], ["N", 0.6667, 0.1667, 0.127], ["N", 0.8333, 0.5, 0.127], ["N", 0.0, 0.8333, 0.127], ["N", 1.0, 0.3333, 0.127], ["Ga", 0.1667, 0.6667, 0.1696], ["Ga", 0.3333, 1.0, 0.1696], ["Ga", 0.1667, 0.1667, 0.1696], ["Ga", 0.3333, 0.5, 0.1696], ["Ga", 0.5, 0.8333, 0.1696], ["Ga", 0.5, 0.3333, 0.1696], ["Ga", 0.6667, 0.6667, 0.1696], ["Ga", 0.8333, 1.0, 0.1696], ["Ga", 0.6667, 0.1667, 0.1696], ["Ga", 0.8333, 0.5, 0.1696], ["Ga", 0.0, 0.8333, 0.1696], ["Ga", 1.0, 0.3333, 0.1696], ["N", 0.0, 0.5, 0.1836], ["N", 0.1667, 0.8333, 0.1836], ["N", 0.0, 0.0, 0.1836], ["N", 0.1667, 0.3333, 0.1836], ["N", 0.3333, 0.6667, 0.1836], ["N", 0.3333, 0.1667, 0.1836], ["N", 0.5, 0.5, 0.1836], ["N", 0.6667, 0.8333, 0.1836], ["N", 0.5, 0.0, 0.1836], ["N", 0.6667, 0.3333, 0.1836], ["N", 0.8333, 0.6667, 0.1836], ["N", 0.8333, 0.1667, 0.1836], ["Ga", 0.0, 0.5, 0.2262], ["Ga", 0.1667, 0.8333, 0.2262], ["Ga", 0.0, 0.0, 0.2262], ["Ga", 0.1667, 0.3333, 0.2262], ["Ga", 0.3333, 0.6667, 0.2262], ["Ga", 0.3333, 0.1667, 0.2262], ["Ga", 0.5, 0.5, 0.2262], ["Ga", 0.6667, 0.8333, 0.2262], ["Ga", 0.5, 0.0, 0.2262], ["Ga", 0.6667, 0.3333, 0.2262], ["Ga", 0.8333, 0.6667, 0.2262], ["Ga", 0.8333, 0.1667, 0.2262], ["N", 0.1667, 0.6667, 0.2401], ["N", 0.3333, 1.0, 0.2401], ["N", 0.1667, 0.1667, 0.2401], ["N", 0.3333, 0.5, 0.2401], ["N", 0.5, 0.8333, 0.2401], ["N", 0.5, 0.3333, 0.2401], ["N", 0.6667, 0.6667, 0.2401], ["N", 0.8333, 1.0, 0.2401], ["N", 0.6667, 0.1667, 0.2401], ["N", 0.8333, 0.5, 0.2401], ["N", 0.0, 0.8333, 0.2401], ["N", 1.0, 0.3333, 0.2401], ["H", 0.3333, 1.0, 0.2623], ["H", 0.1667, 0.1667, 0.2623], ["H", 0.3333, 0.5, 0.2623], ["H", 0.5, 0.8333, 0.2623], ["H", 0.6667, 0.6667, 0.2623], ["H", 0.6667, 0.1667, 0.2623], ["H", 0.8333, 0.5, 0.2623], ["H", 0.0, 0.8333, 0.2623], ["H", 1.0, 0.3333, 0.2623], ["O", 0.9239, 0.0309, 0.8699], ["Ti", 0.8372, 0.0128, 0.9373], ["O", 0.5802, 0.9253, 0.7555], ["O", 0.3228, 0.4704, 0.8542], ["N", 0.4825, 0.6541, 0.706], ["O", 0.1623, 0.5099, 0.693], ["O", 0.5005, 0.1632, 0.9077], ["O", 0.8343, 0.1486, 0.9604], ["O", 0.2414, 0.7783, 0.7997], ["O", 0.3309, 0.7377, 0.7525], ["O", 0.1577, 0.3394, 0.6506], ["O", 0.8321, 0.777, 0.8525], ["Ti", 0.3406, 0.272, 0.8315], ["Ti", 0.0226, 0.3601, 0.9358], ["O", 0.1153, 0.9026, 0.8342], ["N", 0.0499, 0.4721, 0.8095], ["N", 0.1715, 0.0033, 0.9118], ["O", 0.329, 0.8498, 0.9163], ["Nb", 0.3529, 0.5318, 0.6752], ["Ti", 0.3039, 0.9511, 0.8226], ["O", 0.6089, 0.8068, 0.7982], ["Ti", 0.509, 0.6065, 0.8013], ["N", 0.4953, 0.5794, 0.7623], ["Ti", 0.5748, 0.5587, 0.73], ["O", 0.141, 0.3219, 0.9601], ["O", 0.9988, 0.6483, 0.6943], ["Ti", 0.0009, 0.5335, 0.8871], ["Ti", 0.9248, 0.7072, 0.7596], ["Nb", 0.8067, 0.498, 0.6752], ["O", 0.708, 0.3547, 0.6492], ["Ti", 0.1632, 0.6055, 0.7737], ["O", 0.6927, 0.2368, 0.8578], ["Nb", 0.0169, 0.0442, 0.7318], ["O", 0.7587, 0.6321, 0.7411], ["O", 0.7084, 0.8629, 0.6497], ["O", 0.4481, 0.1303, 0.703], ["N", 0.7783, 0.1574, 0.8093], ["O", 0.714, 0.9664, 0.9092], ["O", 0.1697, 0.6444, 0.863], ["Ti", 0.5816, 0.0355, 0.8437], ["N", 0.8293, 0.6517, 0.9562], ["N", 0.4921, 0.9862, 0.8075], ["O", 0.8753, 0.5183, 0.8575], ["N", 0.2522, 0.3056, 0.9023], ["Nb", 0.9922, 0.3369, 0.6794], ["O", 0.3476, 0.1347, 0.8133], ["O", 0.018, 0.6669, 0.9124], ["O", 0.6283, 0.4503, 0.6953], ["N", 0.6136, 0.8903, 0.8551], ["O", 0.3512, 0.3895, 0.8004], ["Ti", 0.8119, 0.4795, 0.9397], ["Nb", 0.7078, 0.8342, 0.8793], ["O", 0.318, 0.2027, 0.9602], ["Ti", 0.6686, 0.6672, 0.9371], ["O", 0.0016, 0.0378, 0.6515], ["O", 0.4901, 0.0189, 0.6497], ["Nb", 0.7548, 0.0065, 0.7851], ["Ti", 0.1494, 0.6735, 0.6764], ["O", 0.8941, 0.9742, 0.8046], ["O", 0.4747, 0.5233, 0.649], ["O", 0.3093, 0.3485, 0.6914], ["Ti", 0.8052, 0.9944, 0.675], ["Ti", 0.3569, 0.0027, 0.6719], ["O", 0.0144, 0.8946, 0.7516], ["Ti", 0.2043, 0.6997, 0.9362], ["Ti", 0.3431, 0.0023, 0.8976], ["N", 0.5767, 0.649, 0.898], ["Nb", 0.1946, 0.5329, 0.8377], ["Nb", 0.8517, 0.3457, 0.8257], ["O", 0.6358, 0.9552, 0.6977], ["Ti", 0.8016, 0.6128, 0.8303], ["Ti", 0.2983, 0.3788, 0.7613], ["O", 0.691, 0.3445, 0.9622], ["O", 0.1963, 0.4644, 0.7599], ["O", 0.8532, 0.1767, 0.6528], ["O", 0.7672, 0.4264, 0.808], ["O", 0.4435, 0.3601, 0.7352], ["O", 0.9921, 0.1835, 0.9162], ["O", 0.0036, 0.5109, 0.6507], ["N", 0.3932, 0.9843, 0.8592], ["N", 0.3212, 0.1554, 0.6559], ["Ti", 0.6083, 0.3109, 0.8843], ["O", 0.8822, 0.3808, 0.9114], ["O", 0.1463, 0.5189, 0.9157], ["Ti", 0.4385, 0.8238, 0.7876], ["O", 0.007, 0.1997, 0.6994], ["O", 0.3113, 0.6506, 0.6505], ["O", 0.5305, 0.5422, 0.9595], ["O", 0.192, 0.835, 0.6522], ["O", 0.311, 0.6823, 0.9621], ["O", 0.8504, 0.8345, 0.9147], ["Ti", 0.1858, 0.1817, 0.9352], ["Ti", 0.1654, 0.1705, 0.6702], ["N", 0.4769, 0.3425, 0.8649], ["O", 0.8731, 0.0737, 0.754], ["O", 0.025, 0.616, 0.756], ["O", 0.3531, 0.6366, 0.8098], ["O", 0.8623, 0.3679, 0.6971], ["N", 0.0137, 0.0017, 0.9579], ["O", 0.8257, 0.6386, 0.6506], ["O", 0.1372, 0.8037, 0.9601], ["O", 0.8656, 0.9298, 0.7049], ["O", 0.0367, 0.3637, 0.8623], ["Nb", 0.9946, 0.9734, 0.8372], ["O", 0.161, 0.2005, 0.7541], ["Ti", 0.4201, 0.4582, 0.8851], ["Ti", 0.0832, 0.2275, 0.8763], ["Ti", 0.4483, 0.2893, 0.6977], ["O", 0.986, 0.4773, 0.9616], ["O", 0.6244, 0.5645, 0.8226], ["O", 0.1562, 0.0725, 0.7033], ["O", 0.6895, 0.4627, 0.9096], ["Nb", 0.0185, 0.8614, 0.9333], ["N", 0.1513, 0.1705, 0.8436], ["Nb", 0.4827, 0.8265, 0.7184], ["O", 0.8952, 0.7042, 0.7985], ["O", 0.3311, 0.8305, 0.6972], ["O", 0.7003, 0.8343, 0.9595]]}, "structure_after_r2scan": {"lattice_angstrom": [[9.567, 5.524, 0.0], [-9.567, 5.524, 0.0], [0.0, 0.0, 45.928]], "sites_fractional": [["Ga", 0.0004, 0.502, 0.61], ["Ga", 0.1686, 0.8346, 0.6115], ["Ga", 0.9988, 0.0033, 0.6113], ["Ga", 0.1647, 0.3346, 0.6099], ["Ga", 0.3318, 0.6657, 0.6102], ["Ga", 0.3347, 0.167, 0.6131], ["Ga", 0.4985, 0.5015, 0.6098], ["Ga", 0.6699, 0.8354, 0.6106], ["Ga", 0.5, 0.001, 0.6099], ["Ga", 0.671, 0.335, 0.6098], ["Ga", 0.8327, 0.6656, 0.611], ["Ga", 0.8341, 0.1673, 0.6117], ["N", 0.1669, 0.6688, 0.5966], ["N", 0.3328, 0.0014, 0.5968], ["N", 0.169, 0.1685, 0.5973], ["N", 0.3313, 0.4999, 0.5959], ["N", 0.5006, 0.8331, 0.5976], ["N", 0.5012, 0.3338, 0.598], ["N", 0.6674, 0.6674, 0.5971], ["N", 0.8344, 0.0031, 0.5963], ["N", 0.6681, 0.1664, 0.597], ["N", 0.8354, 0.5024, 0.5958], ["N", 0.0006, 0.8352, 0.5985], ["N", 0.998, 0.334, 0.5967], ["Ga", 0.1666, 0.6672, 0.5544], ["Ga", 0.3329, 0.0004, 0.5546], ["Ga", 0.1674, 0.1669, 0.5549], ["Ga", 0.3327, 0.4999, 0.554], ["Ga", 0.5002, 0.8333, 0.5547], ["Ga", 0.4996, 0.3328, 0.5549], ["Ga", 0.6671, 0.6669, 0.5545], ["Ga", 0.8339, 0.001, 0.5543], ["Ga", 0.6675, 0.1666, 0.5545], ["Ga", 0.8338, 0.5006, 0.554], ["Ga", 0.0003, 0.8338, 0.5552], ["Ga", 0.9995, 0.3332, 0.5544], ["N", 0.0, 0.5, 0.5404], ["N", 0.1667, 0.8333, 0.5404], ["N", 0.0, 0.0, 0.5404], ["N", 0.1667, 0.3333, 0.5404], ["N", 0.3333, 0.6667, 0.5404], ["N", 0.3333, 0.1667, 0.5404], ["N", 0.5, 0.5, 0.5404], ["N", 0.6667, 0.8333, 0.5404], ["N", 0.5, 0.0, 0.5404], ["N", 0.6667, 0.3333, 0.5404], ["N", 0.8333, 0.6667, 0.5404], ["N", 0.8333, 0.1667, 0.5404], ["Ga", 0.0, 0.5, 0.4978], ["Ga", 0.1667, 0.8333, 0.4978], ["Ga", 0.0, 0.0, 0.4978], ["Ga", 0.1667, 0.3333, 0.4978], ["Ga", 0.3333, 0.6667, 0.4978], ["Ga", 0.3333, 0.1667, 0.4978], ["Ga", 0.5, 0.5, 0.4978], ["Ga", 0.6667, 0.8333, 0.4978], ["Ga", 0.5, 0.0, 0.4978], ["Ga", 0.6667, 0.3333, 0.4978], ["Ga", 0.8333, 0.6667, 0.4978], ["Ga", 0.8333, 0.1667, 0.4978], ["N", 0.1667, 0.6667, 0.4839], ["N", 0.3333, 1.0, 0.4839], ["N", 0.1667, 0.1667, 0.4839], ["N", 0.3333, 0.5, 0.4839], ["N", 0.5, 0.8333, 0.4839], ["N", 0.5, 0.3333, 0.4839], ["N", 0.6667, 0.6667, 0.4839], ["N", 0.8333, 1.0, 0.4839], ["N", 0.6667, 0.1667, 0.4839], ["N", 0.8333, 0.5, 0.4839], ["N", 0.0, 0.8333, 0.4839], ["N", 1.0, 0.3333, 0.4839], ["Ga", 0.1667, 0.6667, 0.4413], ["Ga", 0.3333, 1.0, 0.4413], ["Ga", 0.1667, 0.1667, 0.4413], ["Ga", 0.3333, 0.5, 0.4413], ["Ga", 0.5, 0.8333, 0.4413], ["Ga", 0.5, 0.3333, 0.4413], ["Ga", 0.6667, 0.6667, 0.4413], ["Ga", 0.8333, 1.0, 0.4413], ["Ga", 0.6667, 0.1667, 0.4413], ["Ga", 0.8333, 0.5, 0.4413], ["Ga", 0.0, 0.8333, 0.4413], ["Ga", 1.0, 0.3333, 0.4413], ["N", 0.0, 0.5, 0.4273], ["N", 0.1667, 0.8333, 0.4273], ["N", 0.0, 0.0, 0.4273], ["N", 0.1667, 0.3333, 0.4273], ["N", 0.3333, 0.6667, 0.4273], ["N", 0.3333, 0.1667, 0.4273], ["N", 0.5, 0.5, 0.4273], ["N", 0.6667, 0.8333, 0.4273], ["N", 0.5, 0.0, 0.4273], ["N", 0.6667, 0.3333, 0.4273], ["N", 0.8333, 0.6667, 0.4273], ["N", 0.8333, 0.1667, 0.4273], ["Ga", 0.0, 0.5, 0.3847], ["Ga", 0.1667, 0.8333, 0.3847], ["Ga", 0.0, 0.0, 0.3847], ["Ga", 0.1667, 0.3333, 0.3847], ["Ga", 0.3333, 0.6667, 0.3847], ["Ga", 0.3333, 0.1667, 0.3847], ["Ga", 0.5, 0.5, 0.3847], ["Ga", 0.6667, 0.8333, 0.3847], ["Ga", 0.5, 0.0, 0.3847], ["Ga", 0.6667, 0.3333, 0.3847], ["Ga", 0.8333, 0.6667, 0.3847], ["Ga", 0.8333, 0.1667, 0.3847], ["N", 0.1667, 0.6667, 0.3708], ["N", 0.3333, 1.0, 0.3708], ["N", 0.1667, 0.1667, 0.3708], ["N", 0.3333, 0.5, 0.3708], ["N", 0.5, 0.8333, 0.3708], ["N", 0.5, 0.3333, 0.3708], ["N", 0.6667, 0.6667, 0.3708], ["N", 0.8333, 1.0, 0.3708], ["N", 0.6667, 0.1667, 0.3708], ["N", 0.8333, 0.5, 0.3708], ["N", 0.0, 0.8333, 0.3708], ["N", 1.0, 0.3333, 0.3708], ["H", 0.3333, 1.0, 0.3486], ["H", 0.1667, 0.1667, 0.3486], ["H", 0.3333, 0.5, 0.3486], ["H", 0.5, 0.8333, 0.3486], ["H", 0.6667, 0.6667, 0.3486], ["H", 0.6667, 0.1667, 0.3486], ["H", 0.8333, 0.5, 0.3486], ["H", 0.0, 0.8333, 0.3486], ["H", 1.0, 0.3333, 0.3486], ["Ga", 0.9982, 0.4967, 0.0011], ["Ga", 0.1602, 0.8258, 0.9999], ["Ga", 0.0016, 0.9993, 0.9993], ["Ga", 0.1647, 0.3302, 0.9997], ["Ga", 0.3301, 0.6627, 0.0006], ["Ga", 0.3324, 0.1706, 0.9988], ["Ga", 0.5018, 0.5012, 0.9985], ["Ga", 0.6715, 0.8309, 0.9997], ["Ga", 0.4994, 0.9979, 0.0063], ["Ga", 0.6685, 0.3343, 0.0007], ["Ga", 0.8314, 0.6621, 0.9973], ["Ga", 0.835, 0.1643, 0.9996], ["N", 0.165, 0.6643, 0.015], ["N", 0.3308, 0.9987, 0.0122], ["N", 0.1661, 0.1656, 0.0145], ["N", 0.3331, 0.4975, 0.0132], ["N", 0.5018, 0.831, 0.0133], ["N", 0.5005, 0.3335, 0.0133], ["N", 0.668, 0.665, 0.0141], ["N", 0.8344, 0.9988, 0.0141], ["N", 0.6672, 0.1648, 0.0139], ["N", 0.8343, 0.5003, 0.0147], ["N", 0.9971, 0.8304, 0.0136], ["N", 0.9987, 0.3306, 0.0144], ["Ga", 0.1659, 0.6661, 0.0568], ["Ga", 0.331, 0.0001, 0.0566], ["Ga", 0.1659, 0.1665, 0.0564], ["Ga", 0.3334, 0.4989, 0.056], ["Ga", 0.5008, 0.8314, 0.0569], ["Ga", 0.5, 0.3341, 0.0559], ["Ga", 0.6675, 0.6661, 0.0561], ["Ga", 0.834, 0.9998, 0.0562], ["Ga", 0.6688, 0.1683, 0.0571], ["Ga", 0.8341, 0.5016, 0.0565], ["Ga", 0.9983, 0.8324, 0.0559], ["Ga", 0.0002, 0.3332, 0.0565], ["N", 0.0, 0.5, 0.0705], ["N", 0.1667, 0.8333, 0.0705], ["N", 0.0, 0.0, 0.0705], ["N", 0.1667, 0.3333, 0.0705], ["N", 0.3333, 0.6667, 0.0705], ["N", 0.3333, 0.1667, 0.0705], ["N", 0.5, 0.5, 0.0705], ["N", 0.6667, 0.8333, 0.0705], ["N", 0.5, 0.0, 0.0705], ["N", 0.6667, 0.3333, 0.0705], ["N", 0.8333, 0.6667, 0.0705], ["N", 0.8333, 0.1667, 0.0705], ["Ga", 0.0, 0.5, 0.1131], ["Ga", 0.1667, 0.8333, 0.1131], ["Ga", 0.0, 0.0, 0.1131], ["Ga", 0.1667, 0.3333, 0.1131], ["Ga", 0.3333, 0.6667, 0.1131], ["Ga", 0.3333, 0.1667, 0.1131], ["Ga", 0.5, 0.5, 0.1131], ["Ga", 0.6667, 0.8333, 0.1131], ["Ga", 0.5, 0.0, 0.1131], ["Ga", 0.6667, 0.3333, 0.1131], ["Ga", 0.8333, 0.6667, 0.1131], ["Ga", 0.8333, 0.1667, 0.1131], ["N", 0.1667, 0.6667, 0.127], ["N", 0.3333, 1.0, 0.127], ["N", 0.1667, 0.1667, 0.127], ["N", 0.3333, 0.5, 0.127], ["N", 0.5, 0.8333, 0.127], ["N", 0.5, 0.3333, 0.127], ["N", 0.6667, 0.6667, 0.127], ["N", 0.8333, 1.0, 0.127], ["N", 0.6667, 0.1667, 0.127], ["N", 0.8333, 0.5, 0.127], ["N", 0.0, 0.8333, 0.127], ["N", 1.0, 0.3333, 0.127], ["Ga", 0.1667, 0.6667, 0.1696], ["Ga", 0.3333, 1.0, 0.1696], ["Ga", 0.1667, 0.1667, 0.1696], ["Ga", 0.3333, 0.5, 0.1696], ["Ga", 0.5, 0.8333, 0.1696], ["Ga", 0.5, 0.3333, 0.1696], ["Ga", 0.6667, 0.6667, 0.1696], ["Ga", 0.8333, 1.0, 0.1696], ["Ga", 0.6667, 0.1667, 0.1696], ["Ga", 0.8333, 0.5, 0.1696], ["Ga", 0.0, 0.8333, 0.1696], ["Ga", 1.0, 0.3333, 0.1696], ["N", 0.0, 0.5, 0.1836], ["N", 0.1667, 0.8333, 0.1836], ["N", 0.0, 0.0, 0.1836], ["N", 0.1667, 0.3333, 0.1836], ["N", 0.3333, 0.6667, 0.1836], ["N", 0.3333, 0.1667, 0.1836], ["N", 0.5, 0.5, 0.1836], ["N", 0.6667, 0.8333, 0.1836], ["N", 0.5, 0.0, 0.1836], ["N", 0.6667, 0.3333, 0.1836], ["N", 0.8333, 0.6667, 0.1836], ["N", 0.8333, 0.1667, 0.1836], ["Ga", 0.0, 0.5, 0.2262], ["Ga", 0.1667, 0.8333, 0.2262], ["Ga", 0.0, 0.0, 0.2262], ["Ga", 0.1667, 0.3333, 0.2262], ["Ga", 0.3333, 0.6667, 0.2262], ["Ga", 0.3333, 0.1667, 0.2262], ["Ga", 0.5, 0.5, 0.2262], ["Ga", 0.6667, 0.8333, 0.2262], ["Ga", 0.5, 0.0, 0.2262], ["Ga", 0.6667, 0.3333, 0.2262], ["Ga", 0.8333, 0.6667, 0.2262], ["Ga", 0.8333, 0.1667, 0.2262], ["N", 0.1667, 0.6667, 0.2401], ["N", 0.3333, 1.0, 0.2401], ["N", 0.1667, 0.1667, 0.2401], ["N", 0.3333, 0.5, 0.2401], ["N", 0.5, 0.8333, 0.2401], ["N", 0.5, 0.3333, 0.2401], ["N", 0.6667, 0.6667, 0.2401], ["N", 0.8333, 1.0, 0.2401], ["N", 0.6667, 0.1667, 0.2401], ["N", 0.8333, 0.5, 0.2401], ["N", 0.0, 0.8333, 0.2401], ["N", 1.0, 0.3333, 0.2401], ["H", 0.3333, 1.0, 0.2623], ["H", 0.1667, 0.1667, 0.2623], ["H", 0.3333, 0.5, 0.2623], ["H", 0.5, 0.8333, 0.2623], ["H", 0.6667, 0.6667, 0.2623], ["H", 0.6667, 0.1667, 0.2623], ["H", 0.8333, 0.5, 0.2623], ["H", 0.0, 0.8333, 0.2623], ["H", 1.0, 0.3333, 0.2623], ["O", 0.9262, 0.0189, 0.8702], ["Ti", 0.8369, 0.009, 0.9367], ["O", 0.5783, 0.9124, 0.7555], ["O", 0.3286, 0.4609, 0.8541], ["N", 0.4786, 0.6442, 0.7059], ["O", 0.161, 0.5033, 0.6928], ["O", 0.4905, 0.1425, 0.9089], ["O", 0.8414, 0.1532, 0.9597], ["O", 0.2398, 0.77, 0.798], ["O", 0.3308, 0.725, 0.752], ["O", 0.1538, 0.3323, 0.6505], ["O", 0.8324, 0.7647, 0.8528], ["Ti", 0.3401, 0.2595, 0.8313], ["Ti", 0.0161, 0.3476, 0.9358], ["O", 0.1155, 0.8891, 0.8337], ["N", 0.05, 0.4623, 0.8094], ["N", 0.1638, 0.9913, 0.9106], ["O", 0.31, 0.8272, 0.9144], ["Nb", 0.35, 0.524, 0.6753], ["Ti", 0.3039, 0.9413, 0.8218], ["O", 0.6051, 0.7927, 0.7985], ["Ti", 0.5062, 0.5951, 0.8025], ["N", 0.496, 0.5691, 0.7635], ["Ti", 0.574, 0.5527, 0.7307], ["O", 0.1411, 0.3145, 0.9598], ["O", 0.9976, 0.6419, 0.694], ["Ti", 0.9998, 0.5225, 0.887], ["Ti", 0.9233, 0.6949, 0.7599], ["Nb", 0.8054, 0.493, 0.6753], ["O", 0.7076, 0.3507, 0.649], ["Ti", 0.1597, 0.5928, 0.7739], ["O", 0.6906, 0.2237, 0.8579], ["Nb", 0.0132, 0.0312, 0.7317], ["O", 0.7593, 0.6219, 0.7409], ["O", 0.7058, 0.8586, 0.6496], ["O", 0.4449, 0.1242, 0.7029], ["N", 0.7814, 0.1476, 0.8094], ["O", 0.7124, 0.9599, 0.9088], ["O", 0.1662, 0.6311, 0.8627], ["Ti", 0.5813, 0.0255, 0.8437], ["N", 0.8251, 0.6474, 0.9556], ["N", 0.4916, 0.9742, 0.8074], ["O", 0.8766, 0.5079, 0.8569], ["N", 0.2521, 0.2967, 0.9022], ["Nb", 0.9893, 0.3289, 0.6793], ["O", 0.3468, 0.1237, 0.8123], ["O", 0.0067, 0.6511, 0.9124], ["O", 0.6248, 0.4431, 0.6948], ["N", 0.618, 0.8826, 0.8542], ["O", 0.3462, 0.3774, 0.8005], ["Ti", 0.8118, 0.4764, 0.9385], ["Nb", 0.71, 0.8266, 0.8792], ["O", 0.3184, 0.1949, 0.9599], ["Ti", 0.6653, 0.6664, 0.9377], ["O", 0.0002, 0.0338, 0.651], ["O", 0.4891, 0.0141, 0.6497], ["Nb", 0.7534, 0.9939, 0.786], ["Ti", 0.1493, 0.667, 0.6767], ["O", 0.8926, 0.9601, 0.8052], ["O", 0.4708, 0.5131, 0.649], ["O", 0.3042, 0.3387, 0.691], ["Ti", 0.801, 0.9888, 0.6754], ["Ti", 0.3556, 0.9963, 0.672], ["O", 0.0134, 0.8817, 0.7509], ["Ti", 0.1927, 0.6833, 0.9368], ["Ti", 0.3338, 0.9862, 0.8969], ["N", 0.5791, 0.6414, 0.8982], ["Nb", 0.1932, 0.5182, 0.8382], ["Nb", 0.8514, 0.3354, 0.8256], ["O", 0.6342, 0.9474, 0.6978], ["Ti", 0.7991, 0.5999, 0.8308], ["Ti", 0.2958, 0.3671, 0.7614], ["O", 0.6967, 0.3422, 0.9619], ["O", 0.1959, 0.454, 0.7593], ["O", 0.8503, 0.1713, 0.6526], ["O", 0.7646, 0.4119, 0.8076], ["O", 0.4401, 0.355, 0.7348], ["O", 0.9915, 0.1746, 0.916], ["O", 0.0029, 0.5054, 0.6506], ["N", 0.3927, 0.9763, 0.8587], ["N", 0.3185, 0.1469, 0.655], ["Ti", 0.6009, 0.2879, 0.8849], ["O", 0.8803, 0.3682, 0.9114], ["O", 0.1415, 0.5072, 0.9153], ["Ti", 0.4354, 0.8111, 0.7871], ["O", 0.0002, 0.1918, 0.6999], ["O", 0.3097, 0.6427, 0.6502], ["O", 0.5261, 0.5383, 0.9594], ["O", 0.1924, 0.8295, 0.652], ["O", 0.309, 0.676, 0.9619], ["O", 0.8469, 0.8314, 0.9151], ["Ti", 0.1851, 0.1759, 0.9356], ["Ti", 0.1639, 0.1619, 0.67], ["N", 0.4739, 0.3254, 0.8652], ["O", 0.8692, 0.0565, 0.7542], ["O", 0.0214, 0.6025, 0.7558], ["O", 0.3477, 0.6244, 0.8095], ["O", 0.86, 0.3621, 0.6966], ["N", 0.0122, 0.9985, 0.9578], ["O", 0.8259, 0.6337, 0.6506], ["O", 0.1324, 0.7974, 0.9601], ["O", 0.8654, 0.9207, 0.7039], ["O", 0.0367, 0.3503, 0.8616], ["Nb", 0.9944, 0.9592, 0.8374], ["O", 0.1587, 0.1897, 0.7528], ["Ti", 0.4217, 0.4454, 0.8852], ["Ti", 0.0835, 0.2151, 0.8762], ["Ti", 0.4463, 0.2838, 0.6976], ["O", 0.9935, 0.4827, 0.9608], ["O", 0.6208, 0.5492, 0.8234], ["O", 0.1511, 0.0611, 0.7024], ["O", 0.686, 0.4444, 0.9085], ["Nb", 0.0157, 0.8563, 0.9336], ["N", 0.1515, 0.1584, 0.8437], ["Nb", 0.4804, 0.8175, 0.7188], ["O", 0.8899, 0.6913, 0.7986], ["O", 0.329, 0.8223, 0.6971], ["O", 0.6979, 0.8337, 0.9597]]}, "definitions": "The barrier for holes is the channel's valence edge less the insulator's, and that for electrons is the insulator's conduction edge less the channel's. By our own rule, the glass's valence edge passes over one filled level for every 20 anions, which in oxides usually puts it 0.2 to 0.7 eV under the highest, and with nitrogen can put it further. Its conduction edge passes over up to as many empty levels that are spread over fewer than ten atoms.", "run_times": ["r²SCAN and HSE06 on the channel's crystal (4 atoms): 11 s on 16 vCPUs (Intel Xeon).", "melt, quench and vibrations of the glass with PET-MAD, 6 runs (109 atoms): 2,332 to 2,613 s each on 4 vCPUs (AMD EPYC).", "r²SCAN relaxation of the glass in the DFT code, 6 runs (109 atoms): 186 to 731 s each on 16 vCPUs (AMD EPYC, Intel Xeon).", "levels of the glass in the DFT code, once with HSE06 and twice with dielectric-dependent PBE0, 6 runs (109 atoms): 435 to 658 s each on 16 vCPUs (Intel Xeon).", "melt and quench of the insulator on the channel with PET-MAD, 10 runs (286 atoms): 554 to 1,786 s each on 16 vCPUs (AMD EPYC, Intel Xeon).", "r²SCAN relaxation of the stack in the DFT code, 10 runs (376 atoms): 370 to 1,316 s each on 16 vCPUs (AMD EPYC, Intel Xeon)."]}